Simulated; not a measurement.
{"title": "Cl₂ breaking the Si–Si dimer bond of (*Si)₂(*SiCl)SiCl, on Si(100)-(2×1), with one Cl on each dimer atom", "sort": "cleavage of a dimer bond", "process": "chemical etching, by neutral molecules or atoms in a vacuum, with no ions, light or solvent", "equation": "(*Si)₂(*SiCl)SiCl + Cl₂(g) → (*Si)₂SiCl₂ + *SiCl₂", "notation": "A star marks an atom that is bound to the rest of the solid, a dot a dangling bond, and (g) one molecule or atom in the gas.", "surface": "Si(100)-(2×1), with one Cl on each dimer atom.", "molecules": ["Cl₂, chlorine"], "series": [{"series": "A molecule breaks one of a surface atom's bonds (the proton's relay: none; the surface: Si(100)-(2×1), with one Cl on each dimer atom; the site: 1; the bond: to *SiCl (a dimer bond); the atom's end groups: Cl; the atom's bonds to the solid: 3)", "what_changes": "the etchant", "here": "Cl₂"}, {"series": "A molecule breaks one of a surface atom's bonds (the etchant: Cl₂; the proton's relay: none; the surface: Si(100)-(2×1), with one Cl on each dimer atom; the site: 1; the atom's end groups: Cl; the atom's bonds to the solid: 3; the kind of bond: one to the solid)", "what_changes": "the bond", "here": "to *SiCl (a dimer bond)"}, {"series": "A molecule breaks one of a surface atom's bonds (the etchant: Cl₂; the proton's relay: none; the surface: Si(100)-(2×1), with one Cl on each dimer atom; the site: 1; the bond: to *SiCl (a dimer bond); the atom's end groups: Cl; the atom's bonds to the solid: 3)", "what_changes": "the reacting element", "here": "Si"}, {"series": "A molecule breaks one of a surface atom's bonds (the etchant: Cl₂; the proton's relay: none; the surface: Si(100)-(2×1), with one Cl on each dimer atom; the site: 1; the atom's end groups: Cl; the atom's bonds to the solid: 3; the kind of bond: one to the solid)", "what_changes": "the atom's replaced neighbours, and where an atom has unlike bonds the one that breaks", "here": "none, bond to *SiCl (a dimer bond)"}, {"series": "A molecule breaks one of a surface atom's bonds (the etchant: Cl₂; the proton's relay: none; the surface: Si(100)-(2×1), with one Cl on each dimer atom; the site: 1; the bond: to *SiCl (a dimer bond); the atom's end groups: Cl; the atom's bonds to the solid: 3)", "what_changes": "the O atoms in its back bonds", "here": "0"}, {"series": "A molecule breaks one of a surface atom's bonds (the etchant: Cl₂; the proton's relay: none; the surface: Si(100)-(2×1), with one Cl on each dimer atom; the site: 1; the bond: to *SiCl (a dimer bond); the atom's end groups: Cl; the atom's bonds to the solid: 3)", "what_changes": "the dopant", "here": "none"}, {"series": "A molecule breaks one of a surface atom's bonds (the etchant: Cl₂; the proton's relay: none; the surface: Si(100)-(2×1), with one Cl on each dimer atom; the site: 1; the bond: to *SiCl (a dimer bond); the atom's end groups: Cl; the atom's bonds to the solid: 3)", "what_changes": "the strain, in %", "here": "0"}, {"series": "A molecule breaks one of a surface atom's bonds (the etchant: Cl₂; the proton's relay: none; the atom's end groups: Cl; the atom's bonds to the solid: 3; the kind of bond: one to the solid)", "what_changes": "the surface and its site, and where an atom has unlike bonds the one that breaks", "here": "Si(100)-(2×1), with one Cl on each dimer atom; site 1; (*Si)₂(*SiCl)SiCl; bond to *SiCl (a dimer bond)"}, {"series": "A molecule breaks one of a surface atom's bonds (the etchant: Cl₂; the proton's relay: none; the surface: Si(100)-(2×1), with one Cl on each dimer atom; the site: 1; the atom's end groups at first: Cl; the kind of bond: one to the solid; the earlier steps' gas: Cl₂)", "what_changes": "the number of earlier steps on that atom, and where an atom has unlike bonds the one that breaks", "here": "0, (*Si)₂(*SiCl)SiCl, bond to *SiCl (a dimer bond)"}, {"series": "A molecule breaks one of a surface atom's bonds (the etchant: X₂; the proton's relay: none; the surface: Si(100)-(2×1), with one X on each dimer atom; the site: 1; the bond: to *SiX (a dimer bond); the atom's end groups: X; the atom's bonds to the solid: 3)", "what_changes": "the halogen X", "here": "Cl"}], "method": {"slab": "The slab was cut from the bulk crystal, with 7 atomic layers and an H-capped back. The lowest 2 layers and their H are held. For this record DFT relaxed all but the 32 held atoms of the slab's 80 (Si₅₆H₁₆Cl₈), in a periodic cell of 10.87 by 10.87 Å at 90° (1.18 nm²) that is 27.5 Å high.", "dft": "Plane-wave PAW DFT, with a cutoff of 510 eV (around which the plane waves fade out), a 2×2 mesh of k-points shifted from Γ by 0.5 and 0.5 of a step, Gaussian smearing of 0.01 eV and a dipole correction. Each gas is one molecule in a box, at the same cutoff. Structures were converged on r²SCAN+rVV10's own forces, to 0.03 eV/Å unless a doubt says otherwise, by our optimiser, in which a learned potential only chooses the next point. Each energy is then a single point with a search for lower electronic states, magnetic ones included. The values in HSE06-D3(BJ), rev-vdW-DF2, RPBE and ωB97M-V are such single points on r²SCAN+rVV10's structures, and not those methods' own minima or saddles. RPBE has no dispersion term, so can put a state that dispersion binds, as it does a large adsorbed molecule, far too high.", "search": "Paths were searched with the potential PET-MAD (PET-MAD-S 1.6, learned from r²SCAN without spin), with D3(BJ) added. From 1 choice of reacting atoms it relaxed 109 poses with the bonds half made, tried to climb from 10 of them to saddles, and drove the bonds from 10 other starts, and found 10 paths, repeats included. 3 of the lowest paths were then tried in DFT. A path, or another reaction altogether, may exist. Beside those counts, a second search from 21 new starts, with another learned potential, offered DFT no further path. Paths that begin after some other reaction were refused. That was so for 1 of the first search's tries, so another reaction may come first. Products with no other broken bond were also sought from every side of the bond. In a further try DFT started again from 2 saddles of earlier searches, with the product at any like bond now counting. Of 2 starts, none gave the step's new bonds with no other change, and 1 took the etchant to another atom or bond.", "zero_point_terms": "They are harmonic, from the vibrations of 10 atoms at and around the reacting bonds, with all the others held.", "warnings": "The optimiser's points go through the program's interface for dynamics, which can warn of a trajectory's energy whenever the search jumps to an unrelated structure. A real change of electronic state at a given structure shows against its single point, and is then listed as a doubt."}, "known_errors": ["Where 17 saddles from the same search were set against experiments, mostly for small molecules on silicon and metals, r²SCAN+rVV10's energy from the gas was off by 0.38 eV on average (70% of their mean size), and too low in 16. Against seven measured activation energies of eliminations from silanes, halodisilanes and germanes in the gas, r²SCAN+rVV10 with zero-point terms was off by 0.18 eV on average (8%), and missed our mark on the changes between like reactions (0.28 eV off, or about 100% of their mean size). On those molecules ωB97M-V (7%) and CCSD(T) (5%) met our marks. The highest step of one atom's removal didn't predict the measured activation energies of eight whole etches of Si and SiO₂, and missed our mark. Three of those, all by halogens or their atoms, had a stage for which no path to a stable product was found, and the other five were off by 0.8 eV on average (about 80%).", "In a random 44 steps with a whole barrier, a harder search from another seed moved that by a mean 0.04 eV (3%), and lowered no highest saddle by over 0.05 eV, but in two it found only a barrier 0.3 or 0.5 eV (5 or 48%) higher. Of eight with a partial or stray path, it lowered one by 1.05 eV (75% of those barriers' mean). Of 11 with no barrier, it gave a saddle in one. ", "Energies are electronic ones, extrapolated to no smearing, with no zero-point, thermal or entropy terms and no spin–orbit coupling. They hold for this slab and coverage, and the slab's size wasn't varied for this case."], "doubts": ["In this step both of the molecule's halves form new bonds. A step in which one atom is taken and the rest escapes as a radical wasn't searched, and may be easier."], "reacting_bonds": {"mechanism_searched": "The reacting Si atom gains Cl, and the Si atom from which it parts gains Cl.", "where_the_product's_search_began": "directly", "bonds_to_form": ["Si49–Cl81", "Si52–Cl82"], "bonds_to_break": ["Cl81–Cl82", "Si49–Si52"]}, "outcome": "No path for this step was found, so the barrier is unknown. The search ended thus: “The search hadn't ended after 480 DFT calculations.” The product is the lowest that a separate search with the potential found, relaxed by DFT. But a freer search for the etchant's first reaction there, which has a record of its own, did find a path on which this bond parts.", "values": [{"quantity": "barrier", "definition": "No path was found.", "eV": null}, {"quantity": "adsorption energy", "definition": "The energy of the adsorbed complex less that of the reactants apart. It's negative where the gas binds, before it reacts. Only places near the reacting sites were searched.", "eV": {"r²SCAN+rVV10": -0.18, "HSE06-D3(BJ)": -0.19, "rev-vdW-DF2": -0.16, "RPBE": 0.12, "ωB97M-V": -0.17}, "agreement": "The slab's 4 methods with dispersion agree on the sign, and span 0.03 eV, or 17% of r²SCAN+rVV10's value. RPBE, without dispersion, has the opposite sign to r²SCAN+rVV10.", "zero_point_term_to_add_eV": {"r²SCAN+rVV10": 0.01}}, {"quantity": "reaction energy", "definition": "The energy of the surface after the step less that of the reactants apart. It's negative where the step releases energy.", "eV": {"r²SCAN+rVV10": -1.62, "HSE06-D3(BJ)": -1.54, "rev-vdW-DF2": -1.43, "RPBE": 0.04, "ωB97M-V": -1.82}, "agreement": "The slab's 4 methods with dispersion agree on the sign, and span 0.39 eV, or 24% of r²SCAN+rVV10's value. RPBE, without dispersion, has the opposite sign to r²SCAN+rVV10.", "zero_point_term_to_add_eV": {"r²SCAN+rVV10": 0.05}}], "states": {"about": "All of these are r²SCAN+rVV10's, unless a key names another method. An atom's number is its place in the cell, and a bonded neighbour is any atom within about 1.3 times the sum of the covalent radii, which at a saddle can be a mere contact. Energies count from the surface before the step, with any arriving gas far away. Bader's charges are left out where their basins were doubtful, and on a slab with covalent bonds between like atoms, where their signs can mislead. Löwdin's are on another scale, and are too positive by the electrons that their orbitals miss, as their mean shows. A slab's gap and edges are those of the whole thin slab at its k-points, surface states and underside included, so they aren't the material's own. Those points omit Γ, so they can overstate even the slab's gap, and serve only to compare states. Where a molecule has no bound empty level, its LUMO is a state of its box. The dipole is the whole cell's, and is positive where its positive end is on top.", "in_order": [{"state": "the surface before the step", "is": "a minimum", "lengths_Å": {"Si49–Si52": 2.42}, "bonded_neighbours_Å": {"Si49": "Cl73 2.06, Si48 2.36, Si41 2.36, Si52 2.42", "Si52": "Cl76 2.06, Si43 2.36, Si44 2.36, Si49 2.42"}, "loewdin_charges_e": {"Si49": 0.37, "Si52": 0.37, "mean of all atoms": 0.04}, "gap_eV": {"r²SCAN+rVV10": 1.5, "HSE06-D3(BJ)": 1.95}, "band_edges_from_the_vacuum_eV": {"r²SCAN+rVV10": {"highest_filled": -6.22, "lowest_empty": -4.71}, "HSE06-D3(BJ)": {"highest_filled": -6.55, "lowest_empty": -4.6}}, "dipole_e_Å": -0.66}, {"state": "the arriving gas", "is": "a molecule of Cl₂", "lengths_Å": {"Cl81–Cl82": 1.99}, "bonded_neighbours_Å": {"Cl81": "Cl82 1.99", "Cl82": "Cl81 1.99"}, "loewdin_charges_e": {"Cl81": 0.05, "Cl82": 0.05, "mean of all atoms": 0.05}, "homo_lumo_gap_eV": {"r²SCAN+rVV10": 3.47, "HSE06-D3(BJ)": 4.75}}, {"state": "the adsorbed complex", "is": "a minimum off the path, the lowest that was found with the gas whole, which may lie at another site", "energy_eV": -0.18, "lengths_Å": {"Cl81–Cl82": 2.0, "Cl81–Cl80": 3.21, "Cl81–Cl75": 3.6}, "bonded_neighbours_Å": {"Cl75": "Si51 2.06", "Cl80": "Si56 2.07", "Cl81": "Cl82 2.00", "Cl82": "Cl81 2.00"}, "loewdin_charges_e": {"Cl75": -0.19, "Cl80": -0.19, "Cl81": 0.04, "Cl82": 0.03, "mean of all atoms": 0.04}, "gap_eV": {"r²SCAN+rVV10": 1.5, "HSE06-D3(BJ)": 1.95}, "dipole_e_Å": -0.71}, {"state": "the surface after the step", "is": "a minimum", "energy_eV": -1.62, "lengths_Å": {"Si49–Cl81": 2.11, "Si52–Cl82": 2.11, "Cl81–Cl82": 2.93, "Si49–Si52": 3.68}, "bonded_neighbours_Å": {"Si49": "Cl73 2.04, Cl81 2.11, Si41 2.33, Si48 2.41", "Si52": "Cl76 2.04, Cl82 2.11, Si43 2.33, Si44 2.41", "Cl81": "Si49 2.11", "Cl82": "Si52 2.11"}, "loewdin_charges_e": {"Si49": 0.63, "Si52": 0.63, "Cl81": -0.18, "Cl82": -0.18, "mean of all atoms": 0.04}, "gap_eV": {"r²SCAN+rVV10": 1.61, "HSE06-D3(BJ)": 2.06}, "band_edges_from_the_vacuum_eV": {"r²SCAN+rVV10": {"highest_filled": -6.17, "lowest_empty": -4.56}, "HSE06-D3(BJ)": {"highest_filled": -6.51, "lowest_empty": -4.45}}, "dipole_e_Å": -0.63}]}, "structures": {"about": "Positions in Å of the reacting groups and the atoms that hold them, with the vacuum along +z. The minima and saddles are r²SCAN+rVV10's. The slab is periodic in its plane, so two bonded atoms may be printed a cell apart.", "the surface before the step": "Si41 4.14 6.73 13.73; Si43 4.01 1.42 13.72; Si44 6.73 4.14 13.72; Si48 1.42 4.01 13.72; Si49 3.22 4.93 14.94; Si52 4.93 3.22 14.94; Cl73 2.73 5.43 16.87; Cl76 5.42 2.72 16.87", "the surface after the step": "Si41 4.10 6.95 13.66; Si43 4.05 1.20 13.67; Si44 6.57 4.17 13.81; Si48 1.58 3.98 13.81; Si49 2.93 5.52 15.08; Si52 5.23 2.64 15.09; Cl73 1.41 6.09 16.31; Cl76 6.75 2.10 16.32; Cl81 4.51 5.47 16.48; Cl82 3.64 2.68 16.48"}, "run_times": ["search for the step's paths with the learned potential PET-MAD and D3(BJ), 2 runs (82 atoms): 1,086 to 2,136 s each on 16 vCPUs (AMD EPYC).", "starts for a second search with the learned potential PET-MAD and D3(BJ), 2 runs (82 atoms): 158 to 219 s each on 8 vCPUs (AMD EPYC, Intel Xeon).", "searches for saddles and their ends with a learned potential, and not DFT, 2 runs (82 atoms): 143 to 199 s each on one shared H100.", "r²SCAN+rVV10 relaxation, with the learned potential PET-MAD choosing the steps, 10 runs (80 to 82 atoms): 25 to 520 s each on 16 vCPUs (AMD EPYC, Intel Xeon).", "r²SCAN+rVV10 single point, with a search for lower electronic states, 13 runs (80 to 82 atoms): 42 to 177 s each on 16 vCPUs (AMD EPYC, Intel Xeon).", "r²SCAN+rVV10 relaxation of a molecule in the DFT code, with the learned potential PET-MAD choosing the steps (2 atoms): 10 s on 8 vCPUs (AMD EPYC).", "r²SCAN+rVV10 single point of a molecule in the DFT code, with a search for lower electronic states (2 atoms): 13 s on 8 vCPUs (AMD EPYC).", "r²SCAN+rVV10 search for saddles and their ends in the DFT code, with the learned potential PET-MAD choosing the steps, 2 runs (82 atoms): 780 to 4,674 s each on 16 vCPUs (AMD EPYC).", "search for the lowest product with the learned potential PET-MAD and D3(BJ) (82 atoms): 187 s on 16 vCPUs (AMD EPYC).", "rev-vdW-DF2 single point of a molecule in the DFT code, with a search for lower electronic states (2 atoms): 9 s on 8 vCPUs (AMD EPYC).", "RPBE single point of a molecule in the DFT code, with a search for lower electronic states (2 atoms): 5 s on 8 vCPUs (AMD EPYC).", "HSE06-D3(BJ) single point of a molecule in the DFT code, with a search for lower electronic states (2 atoms): 9 s on 8 vCPUs (AMD EPYC).", "ωB97M-V single point of a molecule in the DFT code, with a search for lower electronic states (2 atoms): 19 s on 8 vCPUs (AMD EPYC).", "rev-vdW-DF2 single point, with a search for lower electronic states, 4 runs (80 to 82 atoms): 32 to 61 s each on 16 vCPUs (AMD EPYC).", "RPBE single point, with a search for lower electronic states, 4 runs (80 to 82 atoms): 25 to 50 s each on 16 vCPUs (AMD EPYC).", "HSE06-D3(BJ) single point, with a search for lower electronic states (80 atoms): 20 s on one H100.", "ωB97M-V single point, with a search for lower electronic states, 3 runs (80 to 82 atoms): 32 to 41 s each on one H200.", "HSE06-D3(BJ) single point, with a search for lower electronic states, 3 runs (80 to 82 atoms): 15 to 26 s each on one H200.", "r²SCAN+rVV10 force constants by finite differences in the DFT code, 7 runs (80 to 82 atoms): 196 to 524 s each on 16 vCPUs (AMD EPYC).", "r²SCAN+rVV10 force constants by finite differences in the DFT code (2 atoms): 23 s on 8 vCPUs (AMD EPYC).", "rev-vdW-DF2 single points on 3 structures in the DFT code, with a search for lower electronic states (82 atoms): 132 s on 16 vCPUs (AMD EPYC).", "RPBE single points on 3 structures in the DFT code, with a search for lower electronic states (82 atoms): 120 s on 16 vCPUs (AMD EPYC).", "HSE06-D3(BJ) single points on 3 structures in the DFT code, with a search for lower electronic states (82 atoms): 41 s on one H200.", "single points of a molecule or a capped cluster in HSE06-D3(BJ), ωB97M-V, r²SCAN+rVV10, in a triple-zeta basis, in the DFT code, 5 runs (2 to 25 atoms): 3 to 58 s each on 8 vCPUs (AMD EPYC).", "search for open lines to the bond with the learned potential PET-MAD and D3(BJ) (82 atoms): 406 s on 16 vCPUs (AMD EPYC).", "r²SCAN+rVV10 search for a direct attack in the DFT code, with the learned potential PET-MAD choosing the steps, 2 runs (82 atoms): 426 to 706 s each on 16 vCPUs (Intel Xeon).", "search for an intact product with the learned potential PET-MAD and D3(BJ) (82 atoms): 371 s on 16 vCPUs (AMD EPYC)."]}